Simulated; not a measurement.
{"formula": "C12H38B4N2O6", "space_group": "P-1", "property": "orbital make-up of the electronic states", "method": {"name": "r²SCAN+rVV10, with Löwdin's projections of the states", "program": "our DFT code", "known_error": "In our tests on 61 crystals, our DFT code and VASP agreed within 0.05 eV on a centre and 1 point on a share nine times in ten, but another choice of orbitals often changes a share by 10 to 60% of itself, and typically moves a centre by 0.1 eV, or by 0.3 for an early metal's d and 0.7 for a metal's p."}, "notes": ["Our DFT code projects the states on free atoms' orbitals, made orthogonal by Löwdin's method, and our own script averages over energy, so counts and shares are approximate.", "A shell's centre is the mean energy of the middle 80% of its filled states, over all its element's atoms, and its marks are the means around their 10% and 90% points. Its count includes its share of the bonds, so a formally empty shell has one too.", "What a shell has below the lowest energy that is counted, as in the 2s bands of N, O and F, is left out, so its count can be short.", "Energies are from the valence-band top, and states are counted down to −12 eV. A shell may have gaps between its marks, so its centre is a mean and needn't be a level. Weight in a distant band can pull a mark far out, and the centre too.", "The shares of the highest filled and the lowest empty state are means over any states that are degenerate with them. Those within 0.3 eV can differ, since a flatter band nearby can outweigh that state.", "The rest of the states lies in shells that aren't named, such as most elements' outer s, or in no orbital, as between the atoms.", "The remaining notes are on the crystal's structure and ground state.", "In a crystal of molecules, the gap in r²SCAN+rVV10 was typically 35 to 45% narrower than by G₀W₀ in our tests."], "values": {"filled_shells": {"C 2p": {"electrons_per_atom": 2.8, "centre_eV": -5.06, "lower_mark_eV": -8.4, "upper_mark_eV": -2.2}, "H 1s": {"electrons_per_atom": 0.8, "centre_eV": -4.4, "lower_mark_eV": -9.3, "upper_mark_eV": -1.1}, "B 2p": {"electrons_per_atom": 2.2, "centre_eV": -2.63, "lower_mark_eV": -6.7, "upper_mark_eV": -1.5}, "O 2p": {"electrons_per_atom": 4.4, "centre_eV": -3.31, "lower_mark_eV": -8.1, "upper_mark_eV": -0.2}, "N 2p": {"electrons_per_atom": 4.2, "centre_eV": -5.36, "lower_mark_eV": -8.9, "upper_mark_eV": -2.0}}, "shares_within_0.3_eV_of_the_valence_band_top_percent": {"O 2p": 70, "H 1s": 20, "C 2p": 7, "B 2p": 1, "the rest": 2}, "shares_within_0.3_eV_of_the_conduction_band_bottom_percent": {"H 1s": 35, "C 2p": 17, "B 2p": 11, "O 2p": 1, "N 2p": 1, "the rest": 35}, "shares_of_the_highest_filled_state_percent": {"O 2p": 72, "H 1s": 19, "C 2p": 7, "B 2p": 1, "the rest": 2}, "shares_of_the_lowest_empty_state_percent": {"H 1s": 42, "C 2p": 13, "B 2p": 6, "O 2p": 1, "the rest": 38}}, "structure": {"cell": {"a": 8.356, "b": 8.286, "c": 8.762, "alpha": 116.97, "beta": 97.39, "gamma": 108.24}, "sites": [["C", "2i", 0.0496, 0.2802, 0.0523], ["C", "2i", 0.1348, 0.7314, 0.991], ["C", "2i", 0.2634, 0.2858, 0.2593], ["C", "2i", 0.29, 0.2494, 0.4115], ["C", "2i", 0.3065, 0.3824, 0.718], ["C", "2i", 0.3108, 0.562, 0.8791], ["H", "2i", 0.0625, 0.1625, 0.9346], ["H", "2i", 0.0692, 0.7178, 0.6422], ["H", "2i", 0.1163, 0.8641, 0.4429], ["H", "2i", 0.1461, 0.4257, 0.0854], ["H", "2i", 0.1714, 0.7458, 0.123], ["H", "2i", 0.1848, 0.1073, 0.3759], ["H", "2i", 0.1961, 0.2463, 0.6869], ["H", "2i", 0.2115, 0.6131, 0.5896], ["H", "2i", 0.2305, 0.8631, 0.9988], ["H", "2i", 0.2945, 0.1831, 0.1469], ["H", "2i", 0.2917, 0.7328, 0.3812], ["H", "2i", 0.2999, 0.0643, 0.8391], ["H", "2i", 0.3536, 0.439, 0.3044], ["H", "2i", 0.3563, 0.5614, 1.0025], ["H", "2i", 0.3626, 0.988, 0.612], ["H", "2i", 0.4061, 0.6994, 0.8952], ["H", "2i", 0.4184, 0.241, 0.4376], ["H", "2i", 0.4308, 0.3664, 0.7465], ["H", "2i", 0.4794, 0.9387, 0.7888], ["B", "2i", 0.2226, 0.8117, 0.4868], ["B", "2i", 0.3402, 0.9397, 0.7368], ["O", "2i", 0.0845, 0.2559, 0.2021], ["O", "2i", 0.1381, 0.5559, 0.8535], ["O", "2i", 0.2868, 0.4089, 0.5685], ["N", "2i", 0.1843, 0.7318, 0.6115]], "relaxed_in": "r²SCAN+rVV10", "starting_structure": "a measured one from the Crystallography Open Database"}, "ground_state": {"method": "r²SCAN+rVV10", "program": "our DFT code", "energy_above_hull_meV_per_atom": 326, "magnetic_order": "none"}, "notes_on_the_results": {"notes": ["The remaining notes are on the crystal's structure and ground state.", "Its volume ends 7% smaller than in the measured structure from which it began. The calculation leaves out thermal and zero-point expansion."]}, "run_times": {"this_property": ["Our DFT code, r²SCAN+rVV10 single point with density of states (62 atoms, 4×4×4 k-mesh, 576-point k-mesh for the density of states): 2.4 min on 16 vCPUs (AMD EPYC)."]}}